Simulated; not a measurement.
{"material": "amorphous SiO₂/largely crystalline HfO₂ with an oxide layer of 75% Ba and 25% Mg", "family": "dipole layers between amorphous silica and largely crystalline hafnia", "design": {"dopant": "Ba", "codopant": "Mg", "share": 25}, "added_cations_1e14_per_cm2": {"Ba": 5.44, "Mg": 1.81}, "method": "Learned potentials made this structure. NEP89 quenched the two films, and PET-MAD relaxed them, and then, with every mass set to 25 u, melted the middle of the stack at 5000 K, held it at 3200 K for 4.5 ps, cooled it to 1400 K in 9 ps and then to 100 K, and relaxed it. r²SCAN at 500 eV (PAW, Γ point, dipole correction) then relaxed it for up to 12 steps, towards 0.12 eV/Å. Atoms tagged 0 stayed where the potentials put them, and those tagged 2 moved as one body. The undoped stacks' and crystalline oxides' values were calculated beforehand in the DFT code, with the same PAW files. A threshold shift is the vacuum step of a blank, which is the same stack with a layer of HfO₂, less this stack's.", "check_against_measurements": "This method missed its check: for six elements, differences between mean shifts were 0.32 V off, where 0.25 was allowed and predicting no change gives 0.44. That supports a large change's direction, and not its size. The other quantities are unchecked. No measured shift was compared for Ba.", "limits": "There is no silicon channel, gate metal or fixed charge, and the layer was put at the interface by hand. The potentials have no explicit long-range electrostatics. PET-MAD's energies favour large dipoles more than r²SCAN's do, so it probably exaggerates differences between layers. The slab's free faces can set its gap. The melt's height is fixed by an assumed volume for each oxide, which the added thickness mostly repeats.", "note": "This is one small glass. Its step scatters from glass to glass by 0.6 to 1.2 V, depending on the layer, so only the mean of many is a prediction. A state's shares are as the DFT code divides it among the atoms, and another division would give other shares.", "zero_of_the_shifts": "The blank only adds HfO₂ to HfO₂, which should shift nothing, yet its vacuum step lies 0.26 ± 0.05 V from that of the stack with no layer, for an unknown cause. So the zero of these shifts is unsure by about that much, and those from the blank were mostly more negative than the measured ones.", "threshold_shift_of_all_cells_V": {"mean": -1.314, "standard_error": 0.082, "cells": 126, "mean_from_the_stack_with_no_layer": -1.048}, "r2SCAN": {"vacuum_step_hafnia_less_silica_eV": -0.186, "slab_gap_eV": 4.218, "highest_filled_state_shares": {"Si": 0.0, "O": 0.96, "Hf": 0.04, "Ba": 0.0, "Mg": 0.0}, "lowest_empty_state_shares": {"Si": 0.03, "O": 0.48, "Hf": 0.41, "Ba": 0.08, "Mg": 0.01}, "threshold_shift_V": -1.655, "largest_force_left_eV_per_angstrom": 0.103, "dopants": {"Ba": {"effective_coordination_number": 6.55, "oxygen_bond_angstrom": 2.768, "share_of_its_oxygens_on_Si": 0.33, "share_of_its_oxygens_on_Hf": 0.77}, "Mg": {"effective_coordination_number": 3.71, "oxygen_bond_angstrom": 1.962, "share_of_its_oxygens_on_Si": 0.75, "share_of_its_oxygens_on_Hf": 0.38}}, "Si_O_Si_bridges": 44, "oxygens_on_one_Si": 8, "O_O_bonds": 0}, "structure_from_the_learned_potentials": {"cell_angstrom": [10.5, 10.5, 29.0], "elements": "Si O O O O Si Si O O O Si O Si O O Si Si O Si Si O O O O O O O Si O O Si O O O O O O O Si O Si Si O O Si O Si O O O O Si O O O O Si O O O Si O O Si O O Si O O Si Si Si O O O O Hf O O Hf Hf O O O O O Hf O O O O O Hf O O O Hf O O O O O O Hf O O Hf Hf Hf O O O O O Hf O O Hf Hf Hf O O Hf O O Hf O O O O Hf Hf O O Hf O Hf O Hf Hf O Hf Hf O Ba Ba Mg O O O Ba O Ba O O Mg O Ba O Ba", "tags": "1111101001001000110101010100110100111100100110101001001000011110010110111121112112111211121211222122111121221212211111122222212121221122221222221111111111111111", "positions_angstrom": [[5.616, 0.959, 13.085], [5.645, 10.044, 12.29], [1.71, 7.379, 11.084], [9.532, 1.633, 13.436], [8.143, 4.892, 12.704], [1.683, 9.349, 5.787], [9.174, 6.874, 9.491], [3.358, 4.165, 8.382], [4.925, 0.256, 5.544], [8.642, 8.158, 10.44], [9.61, 0.079, 5.971], [5.833, 0.377, 8.011], [3.823, 4.387, 12.708], [0.012, 7.313, 8.663], [5.95, 8.423, 5.215], [5.747, 9.278, 8.281], [7.833, 2.385, 9.828], [2.284, 3.721, 12.657], [7.364, 8.308, 6.059], [4.818, 2.567, 10.77], [2.105, 6.207, 7.63], [10.403, 3.795, 11.876], [8.967, 1.576, 5.793], [7.073, 1.658, 12.932], [4.511, 8.769, 7.336], [5.517, 9.082, 9.845], [7.072, 8.589, 7.642], [4.584, 9.181, 5.741], [8.648, 1.366, 10.791], [3.35, 10.359, 10.916], [1.116, 0.447, 8.092], [4.542, 4.083, 11.251], [8.209, 4.13, 6.483], [3.106, 8.949, 5.064], [9.706, 7.796, 12.845], [3.435, 5.959, 12.546], [6.249, 2.251, 10.119], [1.059, 10.207, 12.232], [8.014, 2.541, 6.715], [8.266, 6.064, 8.383], [8.332, 8.342, 12.104], [0.682, 6.831, 7.258], [0.907, 7.991, 6.18], [1.528, 2.014, 10.955], [4.652, 9.46, 11.161], [1.533, 2.036, 8.077], [8.496, 1.048, 12.38], [8.243, 2.182, 8.287], [1.688, 4.68, 10.093], [2.145, 10.183, 7.099], [6.48, 2.259, 6.307], [1.809, 0.411, 11.013], [10.131, 0.107, 7.528], [10.202, 5.732, 6.602], [4.576, 1.829, 12.207], [7.892, 6.78, 5.89], [8.597, 5.654, 6.834], [3.987, 2.076, 7.117], [8.492, 9.428, 5.651], [9.633, 5.898, 10.67], [1.406, 3.593, 11.263], [3.693, 6.404, 9.805], [8.251, 3.864, 10.251], [5.31, 1.259, 6.748], [0.48, 10.253, 5.093], [3.742, 2.054, 9.686], [3.064, 2.584, 8.315], [1.148, 10.362, 9.604], [4.205, 8.076, 11.818], [2.675, 5.5, 8.95], [3.181, 6.939, 11.272], [9.028, 4.617, 11.435], [3.418, 2.334, 19.681], [3.799, 9.37, 16.337], [2.012, 9.247, 22.123], [0.663, 2.18, 15.478], [8.678, 6.371, 14.151], [3.697, 10.132, 20.346], [9.01, 9.247, 22.121], [2.103, 0.718, 19.732], [9.06, 1.002, 19.722], [3.762, 8.921, 23.935], [9.471, 0.823, 17.81], [1.355, 8.001, 18.042], [8.764, 6.103, 18.218], [2.008, 1.274, 21.921], [2.084, 3.904, 19.793], [9.419, 3.621, 17.583], [6.866, 7.787, 19.15], [5.511, 3.995, 22.121], [4.283, 7.698, 19.289], [9.012, 3.999, 22.125], [5.604, 9.156, 19.872], [5.408, 4.005, 18.766], [3.761, 1.228, 23.875], [0.26, 6.48, 23.886], [3.763, 10.36, 22.405], [1.813, 3.878, 17.849], [7.262, 6.479, 23.881], [2.012, 3.999, 22.12], [9.921, 4.886, 14.619], [7.41, 10.341, 20.273], [5.408, 0.061, 18.525], [5.719, 2.166, 19.122], [0.264, 3.669, 23.934], [7.254, 5.2, 20.294], [5.511, 7.774, 23.511], [0.26, 10.362, 22.406], [7.413, 7.163, 17.062], [7.26, 3.669, 23.936], [3.621, 5.153, 20.243], [0.26, 8.922, 23.934], [9.009, 1.275, 21.924], [3.07, 6.474, 16.287], [5.5, 5.922, 19.47], [0.214, 5.004, 20.18], [0.228, 10.325, 20.292], [0.469, 2.227, 17.418], [8.9, 4.422, 19.342], [9.01, 7.775, 23.512], [9.012, 6.526, 21.927], [3.763, 6.479, 23.883], [5.511, 2.523, 23.511], [5.509, 1.274, 21.925], [0.261, 1.229, 23.878], [3.193, 7.912, 17.567], [7.259, 8.92, 23.936], [5.654, 6.218, 17.477], [5.509, 6.522, 21.928], [1.856, 0.778, 17.819], [9.011, 2.524, 23.51], [2.01, 7.776, 23.515], [5.878, 1.985, 17.11], [9.111, 7.577, 15.755], [0.262, 5.114, 22.412], [5.512, 9.245, 22.119], [3.762, 5.112, 22.41], [7.262, 1.228, 23.882], [5.428, 10.458, 16.49], [7.262, 5.111, 22.409], [2.01, 6.526, 21.93], [2.011, 2.524, 23.507], [7.262, 10.362, 22.408], [3.761, 3.67, 23.935], [5.008, 7.223, 14.375], [0.031, 10.11, 14.919], [0.408, 8.552, 11.499], [7.204, 7.534, 12.869], [6.646, 8.94, 16.342], [7.154, 5.896, 15.376], [0.5, 5.877, 16.698], [4.643, 4.226, 14.038], [10.01, 7.824, 19.82], [5.308, 0.796, 14.629], [8.428, 9.928, 12.444], [0.212, 3.208, 13.891], [0.494, 2.339, 19.683], [4.068, 4.066, 16.503], [7.727, 2.569, 19.56], [7.697, 3.246, 15.429]]}, "structure_after_r2SCAN": {"cell_angstrom": [10.5, 10.5, 29.0], "elements": "Si O O O O Si Si O O O Si O Si O O Si Si O Si Si O O O O O O O Si O O Si O O O O O O O Si O Si Si O O Si O Si O O O O Si O O O O Si O O O Si O O Si O O Si O O Si Si Si O O O O Hf O O Hf Hf O O O O O Hf O O O O O Hf O O O Hf O O O O O O Hf O O Hf Hf Hf O O O O O Hf O O Hf Hf Hf O O Hf O O Hf O O O O Hf Hf O O Hf O Hf O Hf Hf O Hf Hf O Ba Ba Mg O O O Ba O Ba O O Mg O Ba O Ba", "tags": "1111101001001000110101010100110100111100100110101001001000011110010110111121112112111211121211222122111121221212211111122222212121221122221222221111111111111111", "positions_angstrom": [[5.623, 0.977, 13.082], [5.668, 10.063, 12.28], [1.739, 7.506, 10.947], [9.558, 1.644, 13.449], [8.176, 4.829, 12.702], [1.683, 9.349, 5.787], [9.172, 6.879, 9.486], [3.358, 4.165, 8.382], [4.925, 0.256, 5.544], [8.686, 8.2, 10.391], [9.61, 0.079, 5.971], [5.833, 0.377, 8.011], [3.754, 4.423, 12.643], [0.012, 7.313, 8.663], [5.95, 8.423, 5.215], [5.747, 9.278, 8.281], [7.824, 2.405, 9.825], [2.232, 3.715, 12.612], [7.364, 8.308, 6.059], [4.811, 2.573, 10.759], [2.105, 6.207, 7.63], [10.373, 3.722, 11.753], [8.967, 1.576, 5.793], [7.091, 1.658, 12.944], [4.511, 8.769, 7.336], [5.548, 9.07, 9.844], [7.072, 8.589, 7.642], [4.584, 9.181, 5.741], [8.666, 1.426, 10.8], [3.393, 10.353, 10.88], [1.116, 0.447, 8.092], [4.465, 4.09, 11.189], [8.209, 4.13, 6.483], [3.106, 8.949, 5.064], [9.809, 7.866, 12.752], [3.306, 5.975, 12.485], [6.246, 2.258, 10.122], [1.109, 10.253, 12.215], [8.014, 2.541, 6.715], [8.266, 6.064, 8.383], [8.397, 8.368, 12.062], [0.682, 6.831, 7.258], [0.907, 7.991, 6.18], [1.584, 2.025, 10.878], [4.688, 9.454, 11.163], [1.533, 2.036, 8.077], [8.52, 1.073, 12.388], [8.243, 2.182, 8.287], [1.654, 4.708, 10.056], [2.145, 10.183, 7.099], [6.48, 2.259, 6.307], [1.865, 0.428, 10.993], [10.131, 0.107, 7.528], [10.202, 5.732, 6.602], [4.583, 1.848, 12.199], [7.892, 6.78, 5.89], [8.597, 5.654, 6.834], [3.987, 2.076, 7.117], [8.492, 9.428, 5.651], [9.607, 5.911, 10.682], [1.385, 3.589, 11.191], [3.71, 6.397, 9.79], [8.201, 3.908, 10.194], [5.31, 1.259, 6.748], [0.48, 10.253, 5.093], [3.766, 2.033, 9.658], [3.064, 2.584, 8.315], [1.165, 10.354, 9.601], [4.241, 8.063, 11.811], [2.675, 5.5, 8.95], [3.172, 6.99, 11.226], [9.012, 4.592, 11.395], [3.77, 2.244, 19.508], [4.177, 9.119, 16.241], [2.378, 9.152, 21.952], [0.95, 2.123, 15.318], [8.9, 6.352, 14.039], [4.047, 10.036, 20.18], [9.377, 9.152, 21.95], [2.462, 0.616, 19.556], [9.438, 0.904, 19.554], [4.129, 8.825, 23.764], [9.836, 0.702, 17.627], [1.676, 7.914, 17.908], [9.072, 5.993, 18.033], [2.374, 1.179, 21.75], [2.426, 3.799, 19.644], [9.778, 3.524, 17.439], [7.238, 7.729, 18.969], [5.878, 3.9, 21.95], [4.643, 7.59, 19.213], [9.378, 3.903, 21.954], [5.944, 9.067, 19.73], [5.806, 3.887, 18.62], [4.127, 1.132, 23.705], [0.626, 6.385, 23.715], [4.129, 10.264, 22.234], [2.144, 3.779, 17.694], [7.628, 6.383, 23.71], [2.379, 3.903, 21.949], [10.162, 4.875, 14.434], [7.776, 10.262, 20.093], [5.716, -0.038, 18.383], [6.108, 2.048, 18.993], [0.63, 3.574, 23.764], [7.618, 5.124, 20.136], [5.877, 7.679, 23.34], [0.627, 10.266, 22.235], [7.711, 7.115, 16.946], [7.626, 3.574, 23.766], [3.977, 5.039, 20.062], [0.627, 8.827, 23.764], [9.375, 1.18, 21.754], [3.351, 6.291, 16.232], [5.846, 5.802, 19.339], [0.566, 4.903, 20.005], [0.595, 10.223, 20.118], [0.832, 2.143, 17.252], [9.248, 4.333, 19.189], [9.377, 7.68, 23.341], [9.379, 6.431, 21.756], [4.129, 6.383, 23.712], [5.877, 2.428, 23.34], [5.875, 1.178, 21.754], [0.627, 1.133, 23.707], [3.523, 7.728, 17.497], [7.626, 8.825, 23.765], [5.936, 6.167, 17.349], [5.875, 6.426, 21.757], [2.243, 0.713, 17.635], [9.378, 2.428, 23.34], [2.377, 7.68, 23.344], [6.274, 1.867, 16.982], [9.404, 7.528, 15.632], [0.628, 5.018, 22.241], [5.879, 9.15, 21.948], [4.128, 5.017, 22.239], [7.628, 1.132, 23.711], [5.713, 10.354, 16.371], [7.628, 5.015, 22.238], [2.376, 6.431, 21.759], [2.378, 2.428, 23.336], [7.629, 10.266, 22.237], [4.127, 3.574, 23.764], [5.166, 7.067, 14.335], [0.098, 9.999, 14.945], [0.418, 8.67, 11.351], [7.315, 7.499, 12.807], [7.021, 8.937, 16.162], [7.42, 5.854, 15.276], [0.808, 5.773, 16.531], [4.632, 4.287, 13.931], [10.273, 7.748, 19.646], [5.272, 0.819, 14.612], [8.45, 9.954, 12.396], [0.399, 3.148, 13.781], [0.857, 2.224, 19.517], [4.376, 3.852, 16.401], [8.111, 2.478, 19.416], [8.009, 3.219, 15.375]]}, "run_times": ["melt and quench of 2 cells with the learned potential PET-MAD, 64 runs (160 atoms): 1,938 to 5,224 s each on 4 vCPUs (AMD EPYC, Intel Xeon).", "r²SCAN relaxation, 127 runs (160 atoms): 118 to 1,087 s each on 16 vCPUs (AMD EPYC, Intel Xeon).", "HSE06 single point, 4 runs (160 atoms): 480 to 941 s each on 16 vCPUs (AMD EPYC, Intel Xeon)."]}